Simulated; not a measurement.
{"formula": "NiPt(NH3)4(C2O4)2·4H2O", "space_group": "I222", "property": "electric field gradients and quadrupole couplings", "method": {"name": "r²SCAN+U+rVV10 (U = 2.4 eV on Ni)", "program": "our DFT code", "known_error": "In our tests on 74 crystals, none a known magnet or with a U, 83 quadrupole couplings lay typically 10% from the measured ones, but small ones can be far off, and in four salts with nearly degenerate d orbitals Fe's Mössbauer splittings were mostly 1.6 to 3 times too large."}, "notes": ["The gradients are for atoms at rest. Vzz is the tensor's principal value of largest size. A coupling is the size of eQVzz/h, for the isotope's tabulated quadrupole moment Q (Stone, IAEA, INDC(NDS)-0833, 2021). A site's number counts its element's sites in the structure's order.", "Spin–orbit coupling is left out, which can move the gradients at and beside Pt. In our tests it moved some heavy elements' by next to nothing, and Bi's in Bi₂Se₃ by over half.", "The gradient at Ni is less sure than the known error says. In our repeats of gradients over 0.3 × 10²¹ V/m² that passed our other checks, our DFT code's and VASP's sizes differed by over a quarter at 17 of 48 sites of Ni and 12 of 44 of Ir, against 4% of all others.", "The gradients are those of the magnetic state, whose order, uneven filling of the orbitals or slight distortion can give a site a gradient or an asymmetry that the structure's symmetry forbids. Where it makes a site's atoms differ, the largest is given. An NQR line leaves out the hyperfine field of that order, which would split it.", "Our tests had no ²H, and no ¹⁴N in a molecule. Where water or a CH₃, NH₃ or NH₄ group turns, a measured coupling is an average, and can be far smaller.", "The remaining notes are on the crystal's structure and ground state.", "In our tests on oxides of divalent Mn or Ni, the gap in r²SCAN with a U was mostly too narrow, by up to 1.8 eV.", "With spin–orbit coupling a gap in r²SCAN+U+rVV10 is usually too narrow, so it needn't be nearer the real one than the gap without.", "r²SCAN+U+rVV10 can choose the wrong magnetic order, or give one to a crystal that really has none."], "caution": "Some of these results are doubtful; see the notes after them.", "values": {"sites": {"N": {"Vzz_1e21_V_per_m2": -2.25, "asymmetry": 0.23, "Vzz_axis": "at 67° to the line to its nearest atom, an H", "isotope": "14N", "quadrupole_coupling_size_MHz": 1.11, "highest_NQR_line_MHz": 0.896}, "H1": {"Vzz_1e21_V_per_m2": 3.27, "asymmetry": 0.13, "isotope": "2H", "quadrupole_coupling_size_MHz": 0.226, "highest_NQR_line_MHz": 0.177}, "H2": {"Vzz_1e21_V_per_m2": 3.31, "asymmetry": 0.17, "isotope": "2H", "quadrupole_coupling_size_MHz": 0.229, "highest_NQR_line_MHz": 0.181}, "H3": {"Vzz_1e21_V_per_m2": 3.18, "asymmetry": 0.01, "isotope": "2H", "quadrupole_coupling_size_MHz": 0.22, "highest_NQR_line_MHz": 0.165}, "H4": {"Vzz_1e21_V_per_m2": 3.16, "asymmetry": 0.06, "isotope": "2H", "quadrupole_coupling_size_MHz": 0.219, "highest_NQR_line_MHz": 0.167}, "H5": {"Vzz_1e21_V_per_m2": 3.15, "asymmetry": 0.06, "isotope": "2H", "quadrupole_coupling_size_MHz": 0.218, "highest_NQR_line_MHz": 0.167}, "Ni": {"Vzz_1e21_V_per_m2": -1.59, "asymmetry": 0.35, "isotope": "61Ni", "quadrupole_coupling_size_MHz": 6.23, "highest_NQR_line_MHz": 3.18}, "Pt": {"Vzz_1e21_V_per_m2": null}, "C": {"Vzz_1e21_V_per_m2": 3.68, "asymmetry": 0.32}, "O1": {"Vzz_1e21_V_per_m2": -14.5, "asymmetry": 0.67, "isotope": "17O", "quadrupole_coupling_size_MHz": 8.98, "highest_NQR_line_MHz": 2.51}, "O2": {"Vzz_1e21_V_per_m2": -12.2, "asymmetry": 0.75, "isotope": "17O", "quadrupole_coupling_size_MHz": 7.53, "highest_NQR_line_MHz": 2.08}, "O3": {"Vzz_1e21_V_per_m2": -10.6, "asymmetry": 0.81, "isotope": "17O", "quadrupole_coupling_size_MHz": 6.57, "highest_NQR_line_MHz": 1.79}, "O4": {"Vzz_1e21_V_per_m2": -13.6, "asymmetry": 0.33, "isotope": "17O", "quadrupole_coupling_size_MHz": 8.45, "highest_NQR_line_MHz": 2.48}}}, "structure": {"cell": {"a": 7.075, "b": 7.098, "c": 14.968}, "sites": [["N", "8k", 0.2081, 0.0018, 0.5954], ["H", "8k", 0.0038, 0.3898, 0.6881], ["H", "8k", 0.14, 0.4988, 0.4456], ["H", "8k", 0.1502, 0.0127, 0.6578], ["H", "8k", 0.2019, 0.3861, 0.0887], ["H", "8k", 0.2099, 0.3829, 0.9055], ["Ni", "2a", 0, 0, 0], ["Pt", "2c", 0, 0, 0.5], ["C", "8k", 0.0041, 0.1098, 0.8206], ["O", "4e", 0.283, 0, 0], ["O", "4j", 0, 0.5, 0.3516], ["O", "8k", 0.0025, 0.1896, 0.8965], ["O", "8k", 0.0121, 0.1883, 0.7468]], "relaxed_in": "r²SCAN+U+rVV10 (U = 2.4 eV on Ni)", "starting_structure": "a calculated one from the Open Quantum Materials Database"}, "ground_state": {"method": "r²SCAN+U+rVV10", "program": "our DFT code", "energy_above_hull_meV_per_atom": 47, "magnetic_order": "ferromagnetic", "kind_of_order_is_decided_in_this_method": false}, "notes_on_the_results": {"notes": ["In 10²¹ V/m², Vzz comes out as +21.5 (asymmetry 0.11) at Pt. That isn't given as a value, since it's what is left of large parts that cancel, on which our codes have disagreed.", "By Löwdin's projections, N's p orbital along the axis of Vzz holds 1.56 electrons, and the two across it 1.37 each on average. These counts move charge from anions to cations, so they compare only between sites with like neighbours, and to about 0.03 electron. In our tests an imbalance of under 0.2 electron followed the gradient poorly.", "Where the asymmetry is near 1, Vzz's sign and axis say little.", "The remaining notes are on the crystal's structure and ground state.", "The magnetic order is undecided, since the lowest states are too close to rank with confidence. The spins lie 7.1 Å or more apart and hardly couple, so they would be paramagnetic at all but the lowest temperatures."]}, "run_times": {"this_property": ["Our DFT code, r²SCAN+U+rVV10 single point with electric field gradients (42 atoms, 128 k-points, spin-polarised): 1.9 min on 16 vCPUs (Intel Xeon).", "Our DFT code, r²SCAN+U+rVV10 single point (42 atoms, 128 k-points, spin-polarised): 1.8 min on 16 vCPUs (Intel Xeon).", "Together these used 58 vCPU-minutes."]}}